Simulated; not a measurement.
{"formula": "IrGe4", "space_group": "P3_121", "property": "surface energy and work function", "of": {"face": "(1 0 -1 1)", "terminations": ["half a plane of Ge, with Ge at 1.16 Å beneath it as cut", "half a plane of Ge, with Ge at 1.16 Å beneath it as cut"]}, "method": {"name": "r²SCAN on a slab", "program": "dft", "known_error": "In our r²SCAN tests, work functions were 0.2 eV too low on average and up to 0.7 (37 faces of 16 crystals), and five elements' mean surface energies within 21% of measurement; compounds' are untested."}, "notes": ["The surface stress is rough: in our test on one face of a metal, it went from 0.8 to 1.9 N/m with the mesh and the thickness.", "The cut leaves half of one plane on each side, and a face that ends in a whole plane can have very different values.", "The slab's two sides end in the same planes, but their atoms may lie differently, so its energy and stress are their means, and any pair of numbers has one for each.", "The slab is bare and stoichiometric. A learned potential (PET-OMat) chose its cut and starting positions, from which r²SCAN relaxed it, with its middle held. A reconstruction may have been missed, and no other thickness was tried.", "The values leave out spin–orbit coupling."], "caution": "Some of these results are doubtful; see the notes after them.", "structure": {"cell": {"a": 6.233, "c": 7.805}, "sites": [["Ir", "3a", 0.3172, 0, "1/3"], ["Ge", "3b", 0.0742, 0, "5/6"], ["Ge", "3b", 0.6156, 0, "5/6"], ["Ge", "6c", 0.2194, 0.4811, 0.9501]], "relaxed_in": "r²SCAN", "starting_structure": "a calculated one from the Materials Project", "slab": {"atoms": 45, "thickness_A": 13.3, "surface_cell": {"a": 6.23, "b": 9.99, "gamma": 71.8}}}, "values": {"mean_surface_energy_J_per_m2": 0.97, "work_function_eV": [4.66, 4.48], "mean_tensile_surface_stress_averaged_over_directions_N_per_m": 1.6, "outer_atoms_move_out_from_slab_middle_A": [{"Ge": {"least": -0.57, "greatest": 0.08}}, {"Ge": {"least": -1.05, "greatest": -0.12}}]}, "ground_state": {"method": "r²SCAN", "program": "dft", "energy_above_hull_meV_per_atom": 38, "magnetic_order": "none"}, "notes_on_the_results": {"notes": ["Relaxing forms new Ge–Ge bonds of 2.58 Å in place of severed ones.", "It moves Ge atoms by up to 1.6 Å, so the values are of a face that has rearranged, and may no longer end as it was cut.", "The cut breaks 15.2 Ge–Ge (2.56 to 2.86 Å) and 6.8 Ir–Ge (2.54 to 2.59 Å) bonds per nm², besides 8.5 Ge–Ge (2.93 to 3.07 Å) contacts, for the two new faces together.", "Another cut of this face gives 0.94 J/m², as the mean of its two sides."]}, "run_times": {"this_property": ["The learned potential PET-OMat, first guess at the structure, which DFT may not use (15 atoms): 12 s on 4 vCPUs (AMD EPYC).", "The learned potential PET-OMat, screening and relaxations of candidate slabs, 3 runs (at most 112 atoms): from 79 s (1 face) to 5.6 min (12 faces) on 16 vCPUs (AMD EPYC), summing to 8.6 min.", "r²SCAN relaxation in a fixed cell, 6 runs (cell with vacuum): from 69 s (30 atoms, 36 k-points, 7 steps) to 3.5 min (60 atoms, 24 k-points, 6 steps) on 16 vCPUs, summing to 13 min.", "r²SCAN single point, 2 runs (45 atoms, 54 k-points, cell with vacuum): 7 s each on one H100 GPU.", "r²SCAN single point, 2 runs (15 atoms): 4.8 min (819 k-points) and 5.6 min (810 k-points) on 4 vCPUs (Intel Xeon 6975P-C).", "r²SCAN single point, 6 runs: from 29 s (15 atoms, 9×9×9 k-mesh) to 3.4 min (60 atoms, 54 k-points, cell with vacuum) on 16 vCPUs (AMD EPYC), summing to 8.8 min.", "Together these used 8.9 vCPU-hours and 13 s of an H100.", "These runs were for 6 cuts of its faces together."]}}